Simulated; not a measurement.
{"formula": "VRhSi", "space_group": "Pnma", "property": "orbital make-up of the electronic states", "method": {"name": "r²SCAN, with Löwdin's projections of the states", "program": "our DFT code", "known_error": "In our tests on 61 crystals, our DFT code and VASP agreed within 0.05 eV on a centre and 1 point on a share nine times in ten, but another choice of orbitals often changes a share by 10 to 60% of itself, and typically moves a centre by 0.1 eV, or by 0.3 for an early metal's d and 0.7 for a metal's p."}, "notes": ["Our DFT code projects the states on free atoms' orbitals, made orthogonal by Löwdin's method, and our own script averages over energy, so counts and shares are approximate.", "A shell's centre is the mean energy of the middle 80% of its filled states, over all its element's atoms, and its marks are the means around their 10% and 90% points. Its count includes its share of the bonds, so a formally empty shell has one too.", "Energies are from the Fermi level, and states are counted down to −12 eV, or −17 for V 3d and Si 3p. A shell may have gaps between its marks, so its centre is a mean and needn't be a level. Weight in a distant band can pull a mark far out, and the centre too.", "Densities of states are of both spins, and are converged to about 5%, except beside narrow peaks and in dips. Those at the Fermi level are averaged over about 0.1 eV, so beside a steep edge they take in its tail.", "The rest of the states lies in shells that aren't named, such as most elements' outer s, or in no orbital, as between the atoms. Most metals' empty p shells aren't projected on, so their neighbours' counts and shares take in part of that weight.", "The remaining notes are on the crystal's structure and ground state.", "r²SCAN can give a metal moments that are too large, or that the real one lacks, and can choose the wrong order.", "r²SCAN's large moments on V made several metals' volumes over 5% too large in our tests."], "structure": {"cell": {"a": 6.027, "b": 3.86, "c": 7.093}, "sites": [["V", "4c", 0.026, 0.25, 0.1862], ["Rh", "4c", 0.1531, 0.25, 0.5604], ["Si", "4c", 0.2613, 0.25, 0.8804]], "relaxed_in": "r²SCAN", "starting_structure": "a calculated one from the Open Quantum Materials Database"}, "values": {"filled_shells": {"V 3d": {"electrons_per_atom": 3.9, "centre_eV": -1.59, "lower_mark_eV": -4.7, "upper_mark_eV": -0.3}, "Rh 4d": {"electrons_per_atom": 8.4, "centre_eV": -3.38, "lower_mark_eV": -5.6, "upper_mark_eV": -1.3}, "Si 3p": {"electrons_per_atom": 2.9, "centre_eV": -3.89, "lower_mark_eV": -5.9, "upper_mark_eV": -1.0}}, "states_at_the_fermi_level_per_eV_per_atom": 0.72, "mean_states_per_eV_per_atom_in_ranges_from_the_fermi_level": {"−1.5 to 0 eV": 0.88, "−0.3 to 0 eV": 0.77, "0 to 0.3 eV": 0.46, "0 to 1.5 eV": 0.62}, "shares_at_the_fermi_level_percent": {"V 3d": 65, "Rh 4d": 20, "Si 3p": 9, "the rest": 6}, "states_at_the_fermi_level_per_eV_per_atom_of_its_element": {"V 3d": 1.39, "Rh 4d": 0.43, "Si 3p": 0.2}}, "ground_state": {"method": "r²SCAN", "program": "our DFT code", "energy_above_hull_meV_per_atom": 0, "magnetic_order": "antiferromagnetic"}, "notes_on_the_results": {"notes": ["Within 1.5 eV of the Fermi level the density of states, per eV and atom and averaged over about 0.1 eV, is highest (1.31) at +1.20 eV. Within 1.5 eV of the Fermi level it is lowest (0.29) at +0.60 eV."]}, "run_times": {"this_property": ["Our DFT code, r²SCAN single point with density of states (12 atoms, 270 k-points, 1,870-point k-mesh for the density of states, spin-polarised): 1.8 min on 16 vCPUs (AMD EPYC)."]}}